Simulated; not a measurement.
{"formula": "Sc2Ti2Sn2O", "space_group": "I4/mmm", "property": "electric field gradients and quadrupole couplings", "method": {"name": "r²SCAN", "program": "dft", "known_error": "In our tests on 74 crystals, none a known magnet or with a U, 83 quadrupole couplings lay typically 10% from the measured ones, but small ones can be far off, and in four salts with nearly degenerate d orbitals Fe's Mössbauer splittings were mostly 1.6 to 3 times too large."}, "notes": ["The gradients are for atoms at rest. Vzz is the tensor's principal value of largest size. A coupling is the size of eQVzz/h, for the isotope's tabulated quadrupole moment Q (Stone, IAEA, INDC(NDS)-0833, 2021).", "Spin–orbit coupling is left out, which can move the gradients at and beside Sn. In our tests it moved some heavy elements' by next to nothing, and Bi's in Bi₂Se₃ by over half.", "The remaining notes are on the crystal's structure and ground state.", "r²SCAN can give a metal moments that are too large, or that the real one lacks, and can choose the wrong order."], "caution": "Some of these results are doubtful; see the notes after them.", "structure": {"cell": {"a": 4.196, "c": 14.811}, "sites": [["Sc", "4e", 0, 0, 0.1562], ["Ti", "4c", 0, 0.5, 0], ["Sn", "4e", 0, 0, 0.3586], ["O", "2a", 0, 0, 0]], "relaxed_in": "r²SCAN", "starting_structure": "a calculated one from the Alexandria database"}, "values": {"sites": {"Sc": {"Vzz_1e21_V_per_m2": -0.85, "asymmetry": 0.14, "Vzz_axis": "along c (towards a neighbouring O)", "isotope": "45Sc", "quadrupole_coupling_size_MHz": 4.5, "highest_NQR_line_MHz": 0.963}, "Ti": {"Vzz_1e21_V_per_m2": -1.92, "asymmetry": 0.67, "isotope": "49Ti", "quadrupole_coupling_size_MHz": 11.5, "highest_NQR_line_MHz": 2.34}, "Sn": {"Vzz_1e21_V_per_m2": -2.53, "asymmetry": 0.66}, "O": {"Vzz_1e21_V_per_m2": 0.83, "asymmetry": 0.96, "isotope": "17O", "quadrupole_coupling_size_MHz": 0.512, "highest_NQR_line_MHz": 0.136}}}, "ground_state": {"method": "r²SCAN", "program": "dft", "energy_above_hull_meV_per_atom": 83, "magnetic_order": "antiferromagnetic"}, "notes_on_the_results": {"notes": ["Among the atoms of Sc, Vzz lies along 2 different directions.", "At Ti, Sn and O, a coarser mesh of k-points may change the gradient by up to a quarter, or by 0.04 × 10²¹ V/m² where it is small.", "The gradients are those of the magnetic state, whose order, uneven filling of the orbitals or slight distortion can give a site a gradient or an asymmetry that the structure's symmetry forbids. Where it makes a site's atoms differ, the largest is given. Vzz runs from −1.92 to −1.58 at Ti. An NQR line leaves out the hyperfine field of that order, which would split it.", "Where the asymmetry is near 1, Vzz's sign and axis say little.", "The remaining notes are on the crystal's structure and ground state.", "In its magnetic order, a distortion strains the crystal by up to 0.5% and shifts atoms by up to 0.07 Å, which is averaged out in the structure that is given."]}, "run_times": {"this_property": ["r²SCAN single point with electric field gradients, 2 runs (14 atoms, spin-polarised): 86 s (392 k-points) and 3.1 min (864 k-points) on 16 vCPUs (AMD EPYC)."]}}